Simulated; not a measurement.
{"formula": "Y2Pd2Si3", "space_group": "Cmcm", "property": "plasma frequency and Fermi velocity", "method": {"name": "r²SCAN", "program": "The DFT code and BoltzTraP2 26.3.1", "known_error": "In our tests on 28 metals, its plasma frequencies missed the measured ones by 13% in the median and were mostly too high, most of all in the magnets Fe and FeSn, at 1.7 and 2.6 times the measured."}, "notes": ["BoltzTraP2 interpolated the bands from 1018 irreducible k-points. The sums over the Fermi surface are at 300 K, without spin–orbit coupling. The plasma frequency is Drude's, unscreened. All electrons are taken to have one mean free path λ, which isn't calculated. Correlations that make electrons heavier are left out."], "values": {"plasma_frequency_eV": 2.65, "rms_fermi_velocity_1e5_m_per_s": 3.43, "resistivity_times_mean_free_path_1e-16_ohm_m2": 27.2, "lowest_plasma_frequency_eV": 2.03, "highest_plasma_frequency_eV": 3.45, "resistivity_times_mean_free_path_along_best_axis_1e-16_ohm_m2": 17.2, "resistivity_times_mean_free_path_along_worst_axis_1e-16_ohm_m2": 38.9}, "structure": {"cell": {"a": 4.155, "b": 17.666, "c": 6.881}, "sites": [["Y", "4c", 0, 0.0543, 0.25], ["Y", "4c", 0, 0.8457, 0.25], ["Pd", "8f", 0, 0.3077, 0.5486], ["Si", "4c", 0, 0.2248, 0.25], ["Si", "8f", 0, 0.44, 0.0727]], "relaxed_in": "r²SCAN", "starting_structure": "a calculated one from the Alexandria database"}, "ground_state": {"method": "r²SCAN", "program": "dft", "energy_above_hull_meV_per_atom": 30, "magnetic_order": "none"}, "notes_on_the_results": {"notes": ["The plasma frequency is 3.45 eV along a, 2.23 along b and 2.03 along c, with a root mean square of 2.65. On their own k-mesh, these sums have 0.41 states per eV and atom at the Fermi level.", "The resistivity times λ is 17.2 × 10⁻¹⁶ Ω m² along a, 37.8 along b and 38.9 along c, with a harmonic mean of 27.2."]}, "run_times": {"this_property": ["r²SCAN single point with band energies, 7 runs (14 atoms, 200 k-points): from 13 s (bands at 80 k-points) to 32 s (bands at 1,018 k-points) on 16 vCPUs (AMD EPYC), summing to 2.5 min.", "BoltzTraP2, band interpolation and Boltzmann transport, 4 runs (14 atoms, 6 bands): from 3 s (80 irreducible k-points) to 10 s (1,018 irreducible k-points) on 4 vCPUs (AMD EPYC), summing to 20 s.", "Together these used 41 vCPU-minutes."]}}